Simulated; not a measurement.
{"property": "capture of carriers at a defect's level", "host": "zinc-blende ZnS", "formula": "ZnS", "space_group": "F-43m", "defect": "S on a site of Zn", "symbol": "S_Zn", "level": "(+2/+1)", "series": ["Capture at the levels of S_Zn in zinc-blende ZnS", "Capture at the (+2/+1) level of S_Zn in zinc-blende ZnS, alone and with a neighbouring defect", "Capture at the (+2/+1) level of defects on a site of Zn in zinc-blende ZnS", "Capture at the (+2/+1) level of S on a cation's site, in several hosts"], "method": "Every value is calculated by DFT, and not measured, in our plane-wave PAW DFT code. Each is under its method's name: the screened hybrid HSE06; DD-r²SCAN, which is r²SCAN with a share of 1/ε∞ = 0.184 of unscreened exact exchange; the middle-range hybrid HISS; or plain r²SCAN, whose gap is too narrow. The cell has 216 sites, on r²SCAN's lattice, with one mean-value k-point and smooth cutoffs centred on 300 eV (HSE06 and HISS) and 360 eV (DD-r²SCAN and r²SCAN). Each charge's start came from a search of many sites, shapes and spins in r²SCAN and HSE06. HSE06 relaxed those starts. To find two states that a downhill path joins, one charge's structure is then given the other charge and relaxed. Each method relaxed both states at those spins, and followed each along the line through the minima, with closed shells kept unpolarised. Lower electronic states were searched for at both minima's structures, and not at the other points. The points take a looser SCF tolerance than the default, which moved a test's energy by under 0.2 meV. Where the carrier leaves its orbital on the defect, the difference of the two curves is extended as a straight line. Levels have Kumagai and Oba's correction (Phys. Rev. B 89, 195205), and count from that method's own band edges. The ions beyond the cell are added, as a second vibration that a point charge displaces, to the relaxation energies, Huang–Rhys factors, light, barriers and cross-sections. Cross-sections follow Alkauskas, Yan and Van de Walle (Phys. Rev. B 90, 075202), on each method's anharmonic curves. All take HSE06's electron–phonon coupling with the bands within 26 meV of the edge, uncorrected for the cell's charge, and a point charge's Sommerfeld factor at HSE06's harmonic mean mass. That analysis is by our own code. There is no spin–orbit coupling, dispersion term, vibrational entropy or narrowing of the gap by vibrations.", "lab_check": {"result": "This kind missed most of the marks that were set before it was compared with measurements. Only its levels passed. The figures are HSE06's, mostly for Si, Ge and GaN, and no gate oxide or silicon nitride was checked.", "levels": "Passed in HSE06 and DD-r²SCAN, and missed in the other two. 55 of 57 were found, and missed by 0.13 eV on average (10% of the gap), and by up to 0.67. DD-r²SCAN's missed by 0.13, HISS's by 0.18 and r²SCAN's by 0.28. Differences within a host missed by 0.14 eV, which is 90% of their mean size, though those over 0.2 eV had the right sign in 93% of pairs. The only three in oxides (Ga₂O₃ and ZnO) were all about 0.4 eV too shallow (34 to 71% of their depth). HSE06's gaps of GaN and AlN are 8% too narrow, and the other hybrids' 5 to 16% too wide. Oxides' gaps may be further off.", "relaxation_energies": "Missed. 20 were too large by 0.17 eV on average (53% of the measured mean), as an offset and not a factor, and the other hybrids' were larger still. In GaN about 0.07 eV of that comes from how the measured ones are defined. Changes within a host were good to 28%, and those over 0.1 eV had the right sign in 96% of pairs. Ten phonon energies were 37% too low, largely as they leave out the ions beyond the cell.", "light": "Missed. All 16 energies were too low, by 0.45 eV on average (17%; DD-r²SCAN's missed by 12% and HISS's by 11%) and by up to 1.3 in ZnO, though changes over 0.2 eV within a host all had the right sign. Ten widths in GaN were within 11% on average, but their order was unreliable.", "cross_sections": "Missed badly. 30 of 44 got a value. The 16 that release under three times their relaxation energy were off by a median factor of 10, and by up to 10⁵. The other 14 were off by a median factor of about 6,000, and by up to 10¹⁰ or more, nearly all too low, as were all 7 at attractive centres.", "barriers": "Missed. The cross-sections' own had a value for only 11, which missed by 0.02 eV on average, or as much as their size. Of the 16 classical barriers on the curves, 8 were under 0.1 eV, and the rest were 0.12 to 2.3 eV. So a high barrier or a small cross-section here doesn't show that the real capture is slow."}, "known_error": "A random sample, of 69 levels of 25 defects, was repeated in HSE06 in a cell about twice as large, at one k-point. In gaps over 2 eV the levels moved by 0.3% of the gap on average, the relaxation energies by 1.5% of their mean and the barriers by 5% of theirs. In narrower gaps those were 1.3%, 7% and 27%, the last mostly in a few cases. Cross-sections typically moved under twofold, but at worst by over 10⁵ (in Ge). By the later, fuller set of those repeats, about one in nine distances between the minima, and one in seven Huang–Rhys factors, moved by 10% or more. Searching 26 crossings in all coordinates changed their barriers by about 20% of their mean, and lowered 5 by over 0.1 eV. In a small cell, VASP's HSE06 repeated 172 sums of the two relaxation energies to 0.3% of their mean in the wider gaps, and to 0.5% in the narrower. In one more it ended in another electronic state, and was 55% higher. A barrier that rests on an extended curve is rough. Searching 47 defects again, with three times the random moves, found a state that was over 0.1 eV lower at 5 of their 154 stable charges (3%), all in oxides.", "definitions": "Q is the mass-weighted distance along the straight line from the higher charge's minimum (x = 0) to the lower's (x = 1). A charge's relaxation energy is its energy at the other's structure above its own minimum. Its phonon energy is from the cell's curvature along Q about that minimum, and its Huang–Rhys factor counts the phonons in its relaxation. A barrier on the curves is the least classical energy at which the two states meet, with the carrier at its band's edge. Tunnelling or a crossing off the line can make a real activation energy far lower, and a repulsive centre's field adds to it. Marcus's is (released − λ)²/4λ, for the mean relaxation energy λ, where the two are within twofold. A capture is inverted if it releases more than the final charge's relaxation energy. Light's energies are vertical ones, between the level and that band's edge. They're given where they lie in the gap and both charges keep the carrier on the defect, and don't show that it glows. A width is at half height, for a Gaussian. It takes one vibration along the line for all those in the cell, and so is narrower than they would give wherever soft and stiff ones both take part. A cross-section is for direct capture by many phonons alone, into one final structure, and is the coefficient over √(3kT/m), with the density-of-states mass. It leaves out capture through excited or hydrogen-like states, other vibrations, Auger capture and light, so a real one can be far larger. The carrier is taken to be in its band, though many oxides trap holes by themselves. A host's atom between the sites, with an empty site beside it, has sometimes just swung aside by about 1 Å, with its bonds whole. A small v is a vacancy.", "notes_with_values_in_HSE06_unless_they_name_another_method": ["Some of these results are doubtful; see the notes after them."], "band_gap_eV": {"HSE06": 3.38, "DD-r²SCAN": 3.94, "HISS": 3.92, "r²SCAN": 2.71}, "level_above_valence_band_eV": {"HSE06": 0.25, "DD-r²SCAN": 0.38, "HISS": 0.56, "r²SCAN": -0.18}, "distance_between_the_minima_u½Å": {"HSE06": 5.68, "DD-r²SCAN": 5.76, "HISS": 4.97, "r²SCAN": 6.04}, "longest_move_of_an_atom_Å": {"HSE06": 0.42, "DD-r²SCAN": 0.43, "HISS": 0.41, "r²SCAN": 0.49}, "part_of_each_relaxation_energy_from_ions_beyond_the_cell_eV": 0.08, "states": [{"charge": 2, "net_spin_μB": 0, "structure_in_HSE06": "One S lies on a 4-fold site of Zn, with 3 S at 2.11 Å.", "relaxation_energy_eV": {"HSE06": 0.54, "DD-r²SCAN": 0.52, "HISS": 0.88, "r²SCAN": 0.25}, "phonon_energy_meV": {"HSE06": 23, "DD-r²SCAN": 23, "HISS": 31, "r²SCAN": 21}, "Huang_Rhys_factor": {"HSE06": 22.0, "DD-r²SCAN": 21.0, "HISS": 28.0, "r²SCAN": 9.7}}, {"charge": 1, "net_spin_μB": 1, "structure_in_HSE06": "One S lies 0.42 Å from a 4-fold site of Zn, with 2 S at 2.09 Å.", "relaxation_energy_eV": {"HSE06": 1.23, "DD-r²SCAN": 1.28, "HISS": 1.49, "r²SCAN": 0.4}, "phonon_energy_meV": {"HSE06": 18, "DD-r²SCAN": 18, "HISS": 22, "r²SCAN": 22}, "Huang_Rhys_factor": {"HSE06": 65.0, "DD-r²SCAN": 69.0, "HISS": 66.0, "r²SCAN": 16.0}}], "electron_capture": {"reaction": "S_Zn(+2) + e⁻ → S_Zn(+1)", "centre": "attractive", "energy_released_eV": {"HSE06": 3.12, "DD-r²SCAN": 3.55, "HISS": 3.36, "r²SCAN": 2.89}, "barrier_rests_on_an_extended_curve_in": "DD-r²SCAN", "barrier_on_the_curves_eV": {"HSE06": "not found, as too few points count", "DD-r²SCAN": "over 2.5", "HISS": "not found, as too few points count", "r²SCAN": "over 2.5"}, "Marcus's_barrier_eV": {"HISS": 1.0, "r²SCAN": "over 2.5"}, "emitted_light_eV": {"HSE06": 1.9, "DD-r²SCAN": 2.27, "HISS": 1.87, "r²SCAN": 2.5}, "its_width_at_0_K_eV": {"HSE06": 0.28, "DD-r²SCAN": 0.29, "HISS": 0.31}, "doubts_on_the_cross_section": "An attractive centre often captures much faster through its hydrogen-like states.", "direct_multiphonon_cross_section_at_300_K_cm²": {"DD-r²SCAN": "under 1e-24"}, "in_HSE06": {"coupling_eV_per_u½Å": 0.015, "coupling_taken_at": "S_Zn(+1)", "Sommerfeld_factor_at_300_K": 17.0}}, "hole_capture": {"reaction": "S_Zn(+1) + h⁺ → S_Zn(+2)", "centre": "repulsive", "energy_released_eV": {"HSE06": 0.25, "DD-r²SCAN": 0.38, "HISS": 0.56, "r²SCAN": -0.18}, "barrier_on_the_curves_eV": {"HSE06": 0.09, "DD-r²SCAN": 0.02, "HISS": 0.09}, "Marcus's_barrier_eV": {"HISS": 0.08, "r²SCAN": 0.2}, "absorbed_light_that_frees_the_carrier_eV": {"HSE06": 1.48, "DD-r²SCAN": 1.66, "HISS": 2.05, "r²SCAN": 0.21}, "doubts_on_the_cross_section": "With the coupling at S_Zn(+1) instead, HSE06 gives 3.5e-19 cm².", "direct_multiphonon_cross_section_at_300_K_cm²": {"HSE06": 2e-17, "DD-r²SCAN": 3.4e-16, "HISS": 1.4e-17}, "its_range_among_the_hybrids_in_decades": 1.4, "in_HSE06": {"coupling_eV_per_u½Å": 0.02, "coupling_taken_at": "S_Zn(+2)", "Sommerfeld_factor_at_300_K": 0.0049, "coefficient_at_300_K_cm³_per_s": 2.3e-10, "cross_section_cm²": {"150 K": 3.4e-19, "450 K": 9.3e-17}, "its_activation_energy_near_300_K_eV": 0.12}}, "agreement_between_methods": {"the_level_lies": {"in the gap's lower half": "HSE06, DD-r²SCAN and HISS", "outside the gap": "r²SCAN"}, "the_lower_barrier_on_the_curves_is": {"the hole's": "DD-r²SCAN and r²SCAN"}, "the_electron's_capture_is": {"inverted": "HSE06, DD-r²SCAN, HISS and r²SCAN"}, "the_hole's_capture_is": {"not inverted": "HSE06, DD-r²SCAN, HISS and r²SCAN"}, "range_of_λ_among_the_hybrids_as_percent_of_its_mean": 30}, "atoms_in_HSE06": {"orbital_that_takes_the_carrier": "By Löwdin's projections at x = 0.5 and one k-point, which can make like atoms differ, it has 30% on S1 (mostly p), 30% on S3 (mostly p), 13% on S5 (mostly p), 6% on S2 (mostly p) and 6% on S4 (mostly p), and 2% on the half of the atoms that is furthest from the defect.", "bonds_and_near_distances_that_change_most_Å_from_+2_to_+1": ["S3–S1 2.107 → 2.815", "Zn3–S3 2.649 → 2.294", "Zn2–S3 2.642 → 2.294", "Zn4–S4 2.650 → 2.434", "Zn5–S2 2.650 → 2.435", "Zn1–S3 2.446 → 2.292"], "columns": "atom | place at x = 0, in Å from the defect's middle | move to x = 1, in Å | moments at x = 0 and 1, in μB | Bader charges likewise", "nearest_atoms": ["S1 | 0.00 0.00 0.00 | 0.14 -0.28 0.14 | 0.00 0.32 | 0.31 0.23", "S2 | -1.21 -1.21 1.24 | 0.09 -0.19 0.16 | 0.00 0.04 | -0.48 -0.53", "S3 | -1.21 1.23 -1.21 | -0.12 0.39 -0.11 | 0.00 0.21 | -0.48 -0.86", "S4 | 1.23 -1.21 -1.21 | 0.16 -0.19 0.10 | 0.00 0.04 | -0.48 -0.53", "S5 | 1.66 1.66 1.67 | -0.06 -0.03 -0.06 | 0.00 0.21 | -0.96 -0.86", "Zn1 | -2.69 -0.03 -2.69 | 0.10 0.22 0.10 | 0.00 0.00 | 0.97 0.98", "Zn2 | 0.28 2.91 -2.61 | -0.16 -0.01 0.04 | 0.00 0.01 | 0.98 0.98", "Zn3 | -2.61 2.91 0.29 | 0.04 -0.01 -0.16 | 0.00 0.01 | 0.98 0.98", "Zn4 | 2.91 -2.62 0.29 | 0.02 -0.06 -0.01 | 0.00 0.01 | 0.98 0.97", "Zn5 | 0.28 -2.62 2.92 | -0.01 -0.06 0.02 | 0.00 0.01 | 0.98 0.97"]}, "curves_in_HSE06": {"columns": "x | Q in u½Å | the cell's energy in eV above its own minimum, of S_Zn(+2) | of S_Zn(+1). Brackets mark a point that the curve leaves out, as one charge's electrons are changing their state there or before it, and a dash one that wasn't obtained.", "points": ["-0.69 | -3.93 | 2.655 | (4.627)", "-0.58 | -3.32 | 1.626 | (3.501)", "-0.38 | -2.14 | 0.499 | 2.166", "0.00 | 0.00 | 0.000 | 1.144", "0.25 | 1.42 | 0.080 | 0.675", "0.50 | 2.84 | 0.202 | 0.295", "0.75 | 4.26 | 0.312 | 0.073", "1.00 | 5.68 | 0.455 | 0.000", "1.35 | 7.65 | 0.843 | 0.175", "1.62 | 9.22 | (1.424) | 0.644", "1.88 | 10.69 | (2.273) | 1.427", "2.15 | 12.18 | (3.507) | 2.625"]}, "host_crystal": {"primitive_cell_Å": ["2.6951 -2.6951 0.0000", "-2.6951 0.0000 -2.6951", "2.6951 2.6951 0.0000"], "supercell_matrix": [[-3, 0, 3], [-3, 0, -3], [-3, -6, -3]], "nearest_image_Å": 16.2, "means_over_directions_in_r²SCAN": {"optical_permittivity": 5.43, "static_permittivity": 8.53, "mean_longitudinal_optical_phonon_meV": 42}, "masses_of_one_band_and_valley_in_HSE06": {"electron": {"density_of_states": 0.2, "harmonic_mean": 0.2}, "hole": {"density_of_states": 1.0, "harmonic_mean": 0.39}}}, "notes_on_the_results": {"notes_with_values_in_HSE06_unless_they_name_another_method": ["In the search for starts S_Zn(+2) had another spin within 0.1 eV, so its spin is undecided.", "At the other charge's structure S_Zn(+2) has a lower electronic state than the one whose values are given: by 0.18 eV in HSE06 (net spin 0 μB), 0.25 eV in DD-r²SCAN (net spin 0 μB) and 0.41 eV in HISS (net spin 0 μB).", "When the lowest S_Zn(+2) was given an electron, it relaxed to a state 0.12 eV above the lowest S_Zn(+1).", "In r²SCAN an atom ended over 0.25 Å from its start, so the values are for another structure than HSE06's.", "In r²SCAN the level lies outside the gap, so one of the two charges would give up its carrier to a band."]}, "run_times": ["HSE06 relaxation and search for lower electronic states in our DFT code, 4 runs (216 atoms): 25 to 50 s each on one H100.", "HSE06 in our DFT code: both charges' relaxations, the points of both curves, and the searches for lower electronic states (216 atoms): 230 s on one H100.", "HSE06 relaxation of the perfect supercell, and band edges in the primitive cell, in our DFT code (216 atoms): 21 s on one H200.", "HSE06 electron–phonon couplings with the band edges in our DFT code (216 atoms): 175 s on one H100.", "DD-r²SCAN in our DFT code: both charges' relaxations, the points of both curves, and the searches for lower electronic states (216 atoms): 369 s on one H100.", "DD-r²SCAN relaxation of the perfect supercell, and band edges in the primitive cell, in our DFT code (216 atoms): 14 s on one H200.", "HISS in our DFT code: both charges' relaxations, the points of both curves, and the searches for lower electronic states (216 atoms): 326 s on one H100.", "HISS relaxation of the perfect supercell, and band edges in the primitive cell, in our DFT code (216 atoms): 30 s on one H200.", "r²SCAN in our DFT code: both charges' relaxations, the points of both curves, and the searches for lower electronic states (216 atoms): 2,811 s on 32 vCPUs (AMD EPYC 9755).", "r²SCAN relaxation of the perfect supercell, and band edges in the primitive cell, in our DFT code (216 atoms): 44 s on 32 vCPUs (Intel Xeon)."]}